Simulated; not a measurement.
{"formula": "SrCaO2", "space_group": "I4_1/amd", "property": "point defect", "of": {"defect": "Ca vacancy"}, "method": {"name": "HSE06 supercell at one k-point, with the atoms held where r²SCAN left them after a search in PBEsol, and corrected for its size", "program": "VASP 6.6.1, with our DFT code for the band gap and the permittivities, and pydefect 0.10.1 for the correction", "known_error": "This sort of defect wasn't checked systematically, but donors' levels deeper than 0.1 eV were 0.3 eV from measured ones on average, and anion vacancies' 0.5 eV; it binds localised holes less deeply than our study in r²SCAN, by up to 2 eV in the widest gaps."}, "notes": ["Charges from +4 to −2 were calculated, in a supercell of 64 atoms whose images lie 10.0 Å apart. There, at one mean-value k-point, away from Γ, VASP relaxed 39 defect structures with PBEsol, and then, with r²SCAN, the best at each charge that the defect held. A relaxation stops, often at its first step in the second functional, once it is predicted to gain under 4 meV more in the first or 8 meV in the second, and that gain is counted. One that runs out of steps may have up to 50 meV left. The size correction (after Kumagai and Oba) uses a static permittivity of 16 to 22 by axis.", "At a charge of 0 or above, the vacancy's holes can bond the anions around it in many ways. So further starting structures brought those anions together, or moved one towards the empty site. The most promising new structures, if any, were also relaxed in r²SCAN, and count where it finds them clearly lower. A still lower one isn't ruled out.", "Only the nearest neighbours are listed, so longer bonds may be left out.", "The remaining notes are on the crystal's structure and ground state.", "The gap in r²SCAN is typically 20 to 30% too narrow, by our tests."], "caution": "Some of these results are doubtful; see the notes after them.", "structure": {"origin_choice": 2, "cell": {"a": 5, "c": 9.926}, "sites": [["Sr", "4a", 0, 0.75, 0.125], ["Ca", "4b", 0, 0.25, 0.375], ["O", "8e", 0, 0.25, 0.1351]], "relaxed_in": "r²SCAN", "starting_structure": "a calculated one from the Alexandria database"}, "values": {"host_band_gap_eV": 5.02, "stable_charges": null, "transition_levels": [{"charges": "+2/-1", "above_valence_band_eV": null, "below_conduction_band_eV": null}, {"charges": "-1/-2", "above_valence_band_eV": 0.83, "below_conduction_band_eV": 4.18}]}, "ground_state": {"method": "r²SCAN", "program": "our DFT code", "energy_above_hull_meV_per_atom": 35, "magnetic_order": "none"}, "notes_on_the_results": {"notes": ["VASP then ran HSE06 on four of the defect's structures and on the perfect cell, with the atoms held. Those are the states that were stable in r²SCAN or might become so, and the hybrid hasn't tested any other charge. The valence-band top is the perfect cell's highest level, moved by r²SCAN's step from its k-point to the true top, and the gap of 5.0 eV is HSE06's by our DFT code.", "As the Fermi level rises through the gap, the defect's charge seems to go from +2 to −1, then −2. (+2/−1) isn't settled: at a charge of +1, its electron might trap itself in so polar a crystal, and no distortion that would trap it was calculated. Whatever that state's energy, the charges +2 and 0 cross 0.61 eV above the valence-band top and 4.41 eV below the conduction-band bottom. The charge of −1 may not be stable at all, since the state at a charge of +1 may lie lower. (−1/−2) lies 0.83 eV above the valence-band top and 4.18 eV below the conduction-band bottom.", "Counting from the valence-band top, the study from r²SCAN's energies, in the same gap, has (+2/−1) unsettled at 0.23 eV; (−1/−2) at 1.32 eV. That study's energy at a charge of −1 isn't plain r²SCAN's, whose self-interaction tends to spread a carrier. The trapped hole's energy is taken from its orbital, as calculated in the same structure without that carrier. Not all of that study's levels are settled.", "At a charge of −2, its 6 nearest O (at first 2.38 to 2.50 Å away) move about 0.25 Å outwards. At a charge of −1, with one unpaired electron and 79% of the atoms' spin on one O, its 6 nearest O (at first 2.38 to 2.50 Å away) move about 0.25 Å outwards. At a charge of +2, one O atom nearby moves 2.0 Å towards the site, and then has 2 O at 1.50 Å.", "At a charge of +2, HSE06 leaves a force of 1.0 eV/Å, net of any in the perfect cell, on an atom, so that state might gain up to some tenths of an eV by relaxing. With self-interaction taken out, the study in r²SCAN traps a hole 1.32 eV from the valence-band top, at a charge of −1. Methods can differ by half an eV or more on such a carrier, even on one structure.", "These further numbers aren't settled. By HSE06's own states, at +2, 0, −1 and −2, (+2/−1) lies 0.55 eV above the valence-band top.", "HSE06 often makes so wide a gap too narrow, by a few tenths of an eV or, in the widest, by over 2 eV, so levels may lie further from one edge or both than is given, and one just inside the true gap may be missed.", "The remaining notes are on the crystal's structure and ground state.", "Another structure of this formula, one from Alexandria in space group R-3m, lies 6 meV per atom below the crystal."]}, "run_times": {"this_property": ["Our DFT code, r²SCAN single point (8 atoms, 75 k-points): 4 s on 4 vCPUs (AMD EPYC).", "Our DFT code, HSE06 single point with band energies (8 atoms, 75 k-points, bands at 1 k-point): 17 s on 16 vCPUs (AMD EPYC).", "Our DFT code, r²SCAN single point with band energies (8 atoms, 147 k-points, bands at 4 k-points): 5 s on 4 vCPUs (AMD EPYC).", "Our DFT code, r²SCAN DFPT Γ-point phonons, permittivity and Born charges with their ground state (8 atoms, 75 k-points, further k-points of its own for the field's response): 26 s on 4 vCPUs (AMD EPYC).", "pydefect, finite-size charge corrections, 48 runs: 2 to 5 s each on 4 vCPUs, summing to 2.1 min.", "Its runs, timed or not, include those on the perfect crystal, and the semilocal search for the defect's structures."]}}